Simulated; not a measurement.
{"formula": "PbCdMnCl6", "space_group": "P-31c", "property": "refractive index and optical absorption", "method": {"name": "r²SCAN+U+rVV10 by independent particles, moved to HSE06's gap, without excitons, local fields, phonons or spin–orbit coupling", "program": "dft", "known_error": "We have no test on magnets, and in our tests on 54 other crystals with direct gaps over 1.2 eV, it missed the refractive index measured below the gap by 3% on average."}, "notes": ["In a magnet one shift for all transitions is crude, and those within an ion's own shell, which colour many such crystals, are missing. If p, d or f levels of Pb form a band edge, spin–orbit coupling mixes them, which can brighten a weak or forbidden transition, though not one that parity forbids, and can shrink the spread between polarisations.", "Spin–orbit coupling, which is left out, narrows the band gap by an estimated 0.72 eV, and may move the onsets by as much.", "The onsets share the error of HSE06's gap. In our tests on 44 magnetic insulators of 3d metals, HSE06 missed the measured gap, mostly an edge of absorption, by 0.7 eV on average, and was usually too wide.", "The remaining notes are on the crystal's structure and ground state.", "In our tests on five chlorides and bromides, the gap in r²SCAN with a U was up to 1.5 eV too narrow.", "With spin–orbit coupling a gap in r²SCAN+U+rVV10 is usually too narrow, so it needn't be nearer the real one than the gap without.", "r²SCAN+U+rVV10 can choose the wrong magnetic order, or give one to a crystal that really has none."], "values": {"refractive_index_at_long_wavelengths": 1.93, "electronic_permittivity": 3.71, "refractive_index_at_589_nm": 1.98, "refractive_index_at_589_nm_by_polarisation": {"across c": 1.98, "along c": 1.97}, "birefringence_at_long_wavelengths": 0.01, "birefringence_at_589_nm": 0.01, "abbe_number": 25, "onset_of_direct_absorption_at_1_per_μm_eV": 4.52, "onset_above_band_gap_eV": 0.11, "onset_of_direct_absorption_at_10_per_μm_eV": 4.86, "direct_absorption_at_589_nm_per_μm": 0, "efficiency_of_an_ideal_solar_cell_0.5_μm_thick_by_direct_absorption_percent": 0.0}, "structure": {"cell": {"a": 6.637, "c": 12.324}, "sites": [["Pb", "2b", 0, 0, 0], ["Cd", "2c", "1/3", "2/3", 0.25], ["Mn", "2d", "2/3", "1/3", 0.25], ["Cl", "12i", 0.0098, 0.3656, 0.6318]], "relaxed_in": "r²SCAN+U+rVV10 (U = 1.7 eV on Mn)", "starting_structure": "a calculated one from the Alexandria database"}, "ground_state": {"method": "r²SCAN+U+rVV10", "program": "dft", "energy_above_hull_meV_per_atom": 23, "magnetic_order": "antiferromagnetic"}, "notes_on_the_results": {"notes": ["Every transition is moved up by 0.66 eV, which makes the least direct gap 4.44 eV, as in HSE06. The band gap in HSE06 is 4.41 eV, and without phonons nothing is absorbed between the two.", "The transition across r²SCAN+U+rVV10's least direct gap, at H, is weak: its Kane energy 2|p|²/m is 0.19 eV, as a mean over polarisations (0.29 across c and 0.00 along c). The first transition at that point whose mean Kane energy is 1 eV or more lies 0.62 eV higher.", "Some polarisation reaches 1 per μm at 4.50 eV, and at 4.60 eV all of them do, a spread of 0.10 eV. By axis, it is first reached at 4.50 eV across c and 4.60 eV along c.", "Up to 11 eV, the mean ε₂, smoothed by 0.1 eV, has peaks of 5.3 at 6.8 eV and 4.0 at 10.1 eV."]}, "run_times": {"this_property": ["HSE06 single point with band energies (18 atoms, 12 k-points, bands at 6 k-points, spin-polarised): 3.2 min on 16 vCPUs (Intel Xeon).", "r²SCAN+U+rVV10 single point with independent-particle optics (18 atoms, 108 k-points, 186 bands, k·p interpolation between the k-points, spin-polarised): 2.5 min on 16 vCPUs (Intel Xeon).", "r²SCAN+U+rVV10 single point with independent-particle optics (18 atoms, 108 k-points, 1 k-point for the optics, 53 empty bands, spin-polarised): 63 s on 16 vCPUs (Intel Xeon).", "Together these used 1.8 vCPU-hours."]}}